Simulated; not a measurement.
{"material": "Fm-3m Al(111) on P6₃/mmc Zr(0001)", "family": "joints between two conductors", "design": {"substrate": "Zr", "film": "Al", "fit": 1}, "method": "One abrupt interface between two stoichiometric slabs in vacuum, at 0 K, with the film strained to the substrate. Indices are on the axes of each space group's standard setting. Each crystal was relaxed beforehand in r²SCAN+rVV10 in VASP. The learned potential PET-MAD ranked its faces and endings, and with D3 chose the arrangement, and but for magnetic metals and some other magnets set the film's thinning and inner displacements and each slab's far face, which DFT holds as they are. r²SCAN+rVV10 in our DFT code (PAW, 480 eV, dipole correction) relaxed up to 6 Å on each side of the interface, and the same atoms of each slab alone, for up to three pairs of endings. The values are those of the pair with the highest work of separation less the cost of its two cuts, which is the potential's less what the bare slabs gain in DFT.", "check_against_measurements": {"summary": "The works were compared with published values for 30 pairs. The 6 pairs of solid elements, whose values rest on estimated surface energies, were 0.27 J/m² off (root mean square), but the 24 of a metal on a carbide, nitride or boride, mostly measured as liquid drops and then raised by 28% (the median by which the solid metals' calculated surface energies exceed their liquids' measured surface tensions), were 1.3 J/m² too high on average, and their differences hardly beat predicting none (1.15 against 1.26 J/m²). The work functions of 41 faces, nearly all of elements, were 0.31 eV off, and 0.11 eV too low on average. Works between other compounds, and the distance, are unchecked. About a fifth of the library was added after this comparison: most of its magnets, ordered alloys and semimetals, every crystal of over 24 atoms, and those with Pr, Nd or a noble gas.", "properties": {"work of separation": {"bar": "missed, with an error in a change of 1.18 J/m², against a bar of 0.45 and 1.44 for predicting no change", "least_change_taken_as_resolved": "1.45 J/m²"}, "contact potential": {"bar": "missed, with an error in a change of 0.41 eV, against a bar of 0.30 and 0.82 for predicting no change", "least_change_taken_as_resolved": "0.45 eV"}}}, "warnings": ["Nothing tests how far the two crystals would react in time, or whether this interface could be grown. Other faces, endings or oxygen contents can give very different values."], "substrate": {"formula": "Zr", "space_group": "P6_3/mmc", "lattice_lengths_A": [3.236, 3.236, 5.14], "face": "(0001)", "cells_in_the_ending": 1, "outer_planes_before_relaxing": "Zr, Zr at 2.6 Å", "bare_work_function_eV": 4.38}, "film": {"formula": "Al", "space_group": "Fm-3m", "lattice_lengths_A": [3.978, 3.978, 3.978], "face": "(111)", "cells_in_the_ending": 1, "outer_planes_before_relaxing": "Al, Al at 2.3 Å", "note": "The lattice lengths are the unstrained crystal's, and the bare levels the strained film's.", "bare_work_function_eV": 4.09}, "fit": "4 cells of Al(111) on 3 of Zr(0001), with [1-10] along [1-100], in 27.2 Å² and 39 atoms; the film is strained by −0.4% and −0.4% in the plane and +0.4% along its normal", "values": {"work_of_separation_J_per_m2": 3.22, "shortest_distance_across_A": 2.72, "contact_potential_eV": -0.29}, "standard_errors": {}, "definitions": {"work_of_separation_J_per_m2": "The energy to part the interface into two relaxed slabs, with the film still strained.", "shortest_distance_across_A": "The shortest distance between an atom of the substrate and one of the film.", "contact_potential_eV": "The film's work function less the substrate's, on the bare faces that join."}, "search": ["the learned potential PET-MAD, with D3's dispersion, relaxed 32 placings, and has a work of separation of 3.45 J/m² for this one", "Zr ends, before relaxing and in one cell of its face, in Zr, Zr at 2.6 Å"], "other_endings": [], "bonding": "shortest distance across 2.72 Å (Al–Zr, the film's atom first); contacts within 1.17 times their covalent radii and 0.7 Å of both atoms' shortest: Al–Zr 25.7 per nm² at 2.72–2.95 Å", "structure": {"cell_A": [[0.0, 5.605, 0.0], [-4.854, -2.803, 0.0], [0.0, 0.0, 38.4]], "symbols": "Zr Zr Zr Zr Zr Zr Zr Zr Zr Zr Zr Zr Zr Zr Zr Al Al Al Al Al Al Al Al Al Al Al Al Al Al Al Al Al Al Al Al Al Al Al Al", "substrate_atoms": 15, "positions_from_the_learned_potential_A": [[-1.63, 0.93, 7.04], [-3.24, 1.87, 9.47], [-1.62, 0.93, 12.08], [-3.28, 1.82, 14.64], [-1.62, 0.92, 17.1], [-3.25, -1.87, 7.04], [-4.85, -0.94, 9.47], [-3.24, -1.87, 12.08], [-0.0, 1.93, 14.64], [-3.24, 3.73, 17.09], [-0.01, 3.74, 7.04], [-1.62, 4.67, 9.47], [-0.0, 3.74, 12.08], [-1.55, 4.64, 14.65], [-0.02, 3.7, 17.51], [-3.24, 1.0, 31.36], [-4.04, 2.39, 29.03], [-4.85, 1.0, 26.73], [-3.23, 1.0, 24.42], [-4.02, 2.44, 22.16], [-4.84, 0.98, 20.21], [-3.24, -1.81, 31.36], [-4.04, -0.41, 29.03], [-4.85, -1.81, 26.73], [-3.23, -1.81, 24.42], [-4.01, -0.46, 22.17], [-4.84, -1.85, 19.54], [-0.81, 2.4, 31.36], [-1.61, 3.8, 29.03], [-2.42, 2.4, 26.73], [-0.81, 2.4, 24.42], [-1.67, 3.8, 22.16], [-2.41, 2.37, 19.53], [-0.81, -0.4, 31.36], [-1.61, 0.99, 29.03], [-2.42, -0.41, 26.73], [-0.81, -0.41, 24.42], [-1.62, 1.0, 21.97], [-2.44, -0.46, 19.54]], "relaxed_positions_A": [[-1.63, 0.93, 7.04], [-3.24, 1.87, 9.47], [-1.62, 0.93, 12.08], [-3.29, 1.84, 14.64], [-1.62, 0.94, 17.1], [-3.25, -1.87, 7.04], [-4.85, -0.94, 9.47], [-3.24, -1.87, 12.08], [-0.02, 1.92, 14.64], [-3.26, 3.74, 17.09], [-0.01, 3.74, 7.04], [-1.62, 4.67, 9.47], [0.0, 3.74, 12.08], [-1.58, 4.65, 14.65], [-0.02, 3.73, 17.42], [-3.23, 1.0, 31.35], [-4.03, 2.4, 29.03], [-4.84, 1.0, 26.73], [-3.22, 1.0, 24.42], [-4.02, 2.42, 22.13], [-4.85, 0.98, 20.14], [-3.23, -1.8, 31.35], [-4.03, -0.41, 29.03], [-4.84, -1.8, 26.73], [-3.22, -1.8, 24.42], [-4.01, -0.45, 22.14], [-4.84, -1.84, 19.55], [-0.8, 2.4, 31.35], [-1.6, 3.8, 29.03], [-2.41, 2.4, 26.73], [-0.8, 2.4, 24.42], [-1.65, 3.79, 22.14], [-2.43, 2.38, 19.55], [-0.8, -0.4, 31.35], [-1.6, 1.0, 29.03], [-2.41, -0.4, 26.73], [-0.8, -0.4, 24.42], [-1.6, 1.0, 21.98], [-2.45, -0.46, 19.56]], "largest_force_eV_per_A": 0.006}, "run_times": ["structure search with the learned potential PET-MAD and D3 (39 atoms): 66 s on 16 vCPUs (Intel Xeon).", "r²SCAN+rVV10 relaxation of a slab in our DFT code, 3 runs (15 to 39 atoms): 20 to 116 s each on 16 vCPUs (AMD EPYC, Intel Xeon).", "r²SCAN+rVV10 single point of a slab in our DFT code, 3 runs (15 to 39 atoms): 20 to 47 s each on 16 vCPUs (AMD EPYC)."]}